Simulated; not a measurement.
{"formula": "LaNi3P2", "space_group": "C2/m", "property": "plasma frequency and Fermi velocity", "method": {"name": "r²SCAN", "program": "The DFT code and BoltzTraP2 26.3.1", "known_error": "In our tests on 28 metals, its plasma frequencies missed the measured ones by 13% in the median and were mostly too high, most of all in the magnets Fe and FeSn, at 1.7 and 2.6 times the measured."}, "notes": ["BoltzTraP2 interpolated the bands from 2576 irreducible k-points. The sums over the Fermi surface are at 300 K, without spin–orbit coupling. The plasma frequency is Drude's, unscreened. All electrons are taken to have one mean free path λ, which isn't calculated. Correlations that make electrons heavier are left out.", "These are the figures of the magnetic order that is given, and can change much with that order."], "caution": "The crystal's structure or ground state is in some doubt; see the notes after the results.", "values": {"plasma_frequency_eV": 2.98, "rms_fermi_velocity_1e5_m_per_s": 2.58, "resistivity_times_mean_free_path_1e-16_ohm_m2": 16.1, "lowest_plasma_frequency_eV": 2.48, "highest_plasma_frequency_eV": 3.67, "resistivity_times_mean_free_path_along_best_axis_1e-16_ohm_m2": 11.5, "resistivity_times_mean_free_path_along_worst_axis_1e-16_ohm_m2": 22.2, "spin_polarisation_of_current_percent": 9}, "structure": {"cell": {"a": 14.468, "b": 3.787, "c": 7.094, "beta": 113.87}, "sites": [["La", "4i", 0.1498, 0, 0.0653], ["Ni", "4i", 0.0448, 0, 0.3803], ["Ni", "4i", 0.3143, 0, 0.5567], ["Ni", "4i", 0.4051, 0, 0.3341], ["P", "4i", 0.1873, 0, 0.6628], ["P", "4i", 0.4763, 0, 0.7865]], "relaxed_in": "r²SCAN", "starting_structure": "a calculated one from the Alexandria database"}, "ground_state": {"method": "r²SCAN", "program": "dft", "energy_above_hull_meV_per_atom": 67, "magnetic_order": "ferromagnetic", "kind_of_order_is_decided_in_this_method": false}, "notes_on_the_results": {"notes": ["The plasma frequency is 3.67 eV along b, 2.66 along a and 2.48 normal to the ab plane, with a root mean square of 2.98.", "The resistivity times λ is 11.5 × 10⁻¹⁶ Ω m² along b, 18.3 at 7° from a and 22.2 at 7° from the normal to the ab plane, with a harmonic mean of 16.1.", "The mean plasma frequency is 2.20 eV for the majority spin and 2.01 eV for the minority spin, which add in squares. In these sums the two spins have 0.34 and 0.41 states per eV and atom, with root-mean-square velocities of 2.83 and 2.35 × 10⁵ m/s. With one relaxation time, the current's spin polarisation is 9%, in favour of the majority spin.", "The remaining notes are on the crystal's structure and ground state.", "The magnetic order is undecided, since the lowest states are too close to rank with confidence. DFT often gives a metal weak moments that the real one lacks, so this one's may not be real."]}, "run_times": {"this_property": ["r²SCAN single point with band energies, 12 runs (12 atoms, 525 k-points, spin-polarised): from 38 s (bands at 121 k-points) to 62 s (bands at 320 k-points) on 16 vCPUs (AMD EPYC), summing to 10 min.", "BoltzTraP2, band interpolation and Boltzmann transport, 4 runs (12 atoms, 16 bands): from 4 s (121 irreducible k-points) to 29 s (2,576 irreducible k-points) on 4 vCPUs (Intel Xeon), summing to 45 s.", "Together these used 2.8 vCPU-hours."]}}